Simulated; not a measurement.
{"formula": "KAlS2", "space_group": "C2/c", "property": "band gap", "method": {"name": "HSE06, without phonons or spin–orbit coupling, but for the values that name the coupling", "program": "dft", "known_error": "In our tests on crystals other than halides to which it gave 4 to 6 eV, HSE06 missed 14 measured band gaps by 0.4 eV on average, nearly always too narrow, and 28 edges of absorption by as much, either way."}, "notes": ["Coordinates of k are in the reciprocal axes of the conventional cell."], "caution": "The crystal's structure or ground state is in some doubt; see the notes after the results.", "structure": {"cell": {"a": 7.625, "b": 10.708, "c": 5.774, "beta": 118.62}, "sites": [["K", "4e", 0, 0.1373, 0.25], ["Al", "4e", 0, 0.5074, 0.25], ["S", "8f", 0.1894, 0.3901, 0.1299]], "relaxed_in": "r²SCAN+rVV10", "starting_structure": "a calculated one, made by putting other elements into a structure from the Materials Project or the Crystallography Open Database and relaxing it with the learned potential PET-OMat"}, "values": {"band_gap_eV": 4.59, "gap_type": "direct", "valence_top_at": "Γ", "conduction_bottom_at": "Γ", "least_direct_gap_eV": 4.59, "band_gap_with_spin_orbit_eV": 4.59}, "ground_state": {"method": "r²SCAN+rVV10", "program": "dft", "energy_above_hull_meV_per_atom": 47, "band_gap_eV": 4.05, "magnetic_order": "none"}, "notes_on_the_results": {"notes": ["The valence bands are as high at a point near k = (0, 0.22, 0), to within 0.01 eV.", "Spin–orbit coupling doesn't change the gap in r²SCAN on this structure, and so is taken not to change HSE06's.", "The remaining notes are on the crystal's structure and ground state.", "The crystal lies 47 meV per atom above another structure of this formula, one from Alexandria in space group C2/c too but with its atoms arranged differently."]}, "run_times": {"this_property": ["HSE06 single point with band energies (8 atoms, 36 k-points, bands at 6 k-points): 12 s on 16 vCPUs (Intel Xeon).", "r²SCAN single point, 2 runs (8 atoms): 7 s (45 k-points) and 16 s (192 k-points) on 4 vCPUs (Intel Xeon).", "r²SCAN single point with band energies, 2 runs (8 atoms, 45 k-points): 10 s (bands at 14 k-points) and 19 s (bands at 96 k-points) on 4 vCPUs (Intel Xeon).", "r²SCAN+SOC single point with band energies (8 atoms, 45 k-points, with a search for the band edges over many further k-points): 20 s on 16 vCPUs (Intel Xeon).", "Together these used 12 vCPU-minutes.", "Of these, the runs added for a study of the band edges with spin–orbit coupling (methods run: r²SCAN, r²SCAN+SOC) used 8.8 vCPU-minutes.", "A calculation may also rest on runs that weren't added for it."]}}